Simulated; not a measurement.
{"formula": "Ga2Te5", "space_group": "I4/m", "property": "surface energy and band edges", "of": {"face": "(1 0 0)", "termination": "Te, with Te at 0.12 Å and Ga2Te at 1.48 Å beneath it as cut"}, "method": {"name": "r²SCAN+rVV10 on a slab, with HSE06 for the band edges that are marked so", "program": "dft", "known_error": "In our tests on ten faces, ionisation energies were on average 0.4 eV off in HSE06 and 0.8 in r²SCAN, and up to 1.1 and 1.7 too low (MgO), and seven faces' affinities 0.3 and 0.4 eV off on average, and up to 0.9 and 1.2; the surface energy is untested."}, "notes": ["The cut breaks 3.6 Te–Te (3.03 Å) bonds per nm², for the two new faces together.", "The slab is bare and stoichiometric. A learned potential (PET-OMat) chose its cut and starting positions, from which r²SCAN+rVV10 relaxed it, with its middle held. A reconstruction may have been missed.", "The values leave out spin–orbit coupling.", "The remaining notes are on the crystal's structure and ground state.", "Without spin–orbit coupling, a narrow gap in r²SCAN+rVV10 of a compound of Sb, Te, Hg or Tl can be too wide as well as too narrow."], "caution": "The crystal's structure or ground state is in some doubt; see the notes after the results.", "structure": {"cell": {"a": 8.011, "c": 6.86}, "sites": [["Ga", "4d", 0, 0.5, 0.25], ["Te", "2a", 0, 0, 0], ["Te", "8h", 0.1851, 0.33, 0]], "relaxed_in": "r²SCAN+rVV10", "starting_structure": "a calculated one from the Materials Project", "slab": {"atoms": 42, "thickness_A": 24.0, "surface_cell": {"a": 6.86, "b": 8.01, "gamma": 90.0}}}, "values": {"surface_energy_J_per_m2": 0.33, "ionisation_energy_eV": 5.76, "electron_affinity_eV": 4.57, "ionisation_energy_hse06_eV": 5.92, "electron_affinity_hse06_eV": 4.4, "gap_at_face_eV": 1.18, "tensile_surface_stress_averaged_over_directions_N_per_m": 0.2, "outer_atoms_move_out_from_slab_middle_A": {"Te": -0.09}}, "ground_state": {"method": "r²SCAN+rVV10", "program": "dft", "energy_above_hull_meV_per_atom": 0, "magnetic_order": "none"}, "notes_on_the_results": {"notes": ["The remaining notes are on the crystal's structure and ground state.", "Only estimates put some other structures of this formula higher, so one may still be lower. They rest on stored DFT results in the DFT code's r²SCAN, shifted by a fit to the scale of the DFT code's r²SCAN+rVV10. Only the shift depends on structures that a learned potential relaxed."]}, "run_times": {"this_property": ["The learned potential PET-OMat, first guess at the structure, which DFT may not use (7 atoms): 14 s on 4 vCPUs (AMD EPYC).", "The learned potential PET-OMat, screening and relaxations of candidate slabs, 3 runs (at most 128 atoms): from 40 s (1 face) to 4.7 min (13 faces) on 16 vCPUs (AMD EPYC), summing to 6.2 min.", "r²SCAN+rVV10 relaxation in a fixed cell, 6 runs (cell with vacuum): from 2.4 min (21 atoms, 9 k-points, 5 steps) to 11 min (42 atoms, 6 k-points, 6 steps) on 16 vCPUs, summing to 35 min.", "r²SCAN+rVV10 single point, 8 runs: from 10 s (14 atoms, 40 k-points) to 4.0 min (56 atoms, 8 k-points, cell with vacuum) on 16 vCPUs, summing to 12 min.", "r²SCAN+rVV10 single point, 4 runs: from 10 s (7 atoms, 54 k-points) to 88 s (28 atoms, 4 k-points, cell with vacuum) on 4 vCPUs (Intel Xeon), summing to 3.2 min.", "r²SCAN+rVV10 single point with band energies, 3 runs (cell with vacuum): from 62 s (28 atoms, 16 k-points, bands at 20 k-points) to 5.7 min (56 atoms, 8 k-points, bands at 17 k-points) on 16 vCPUs, summing to 9.2 min.", "r²SCAN+rVV10 single point with band energies, 2 runs (7 atoms, bands at 1 k-point): 10 s (32 k-points) and 11 s (4×4×4 k-mesh) on 4 vCPUs (Intel Xeon).", "HSE06 single point with band energies (7 atoms, 4×4×4 k-mesh, bands at 4 k-points): 77 s on 16 vCPUs (AMD EPYC).", "HSE06 single point, 3 runs (4 k-points, cell with vacuum): from 5.2 min (21 atoms) to 46 min (42 atoms) on 16 vCPUs, summing to 63 min.", "Together these used 34 vCPU-hours.", "These runs were for 3 cuts of its faces together."]}}